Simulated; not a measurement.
{"step": "NiCp(NO)* → Ni(NO)* + (Cp)*", "covered_by": "H*, 9 in the cell, or 7.8 a nm²", "abbreviations": {"Cp": "cyclopentadienyl, C5H5"}, "face": "NiSi₂(111)", "about": "Part of a network of reactions for the thermal atomic layer deposition of NiSi2 on itself. The slab was cut from the crystal at rev-vdW-DF2's lattice (a = 5.437 Å), and is 10.9 Å thick, with its lowest 50% of atoms held and Si outermost. In rev-vdW-DF2 it had the lowest surface energy of 18 endings of 9 low-index faces that aren't polar, each in its smallest cell, at chemical potentials midway between those of the film's equilibria with its two neighbouring solids. In rev-vdW-DF2's tests of this slab with Cl, CO and an adatom, a finer k-mesh than the energies' moved an energy of adsorption by up to 0.02 eV (2.5%), a wider cell (where the site was the same) by 0.009 eV (1.1%), and more held layers by 0.01 eV (1.2%), where the percentages are of those energies' mean size.", "method": "Plane-wave PAW DFT in our DFT code. rev-vdW-DF2 made the structures and vibrations, from starts that learned potentials proposed, and r²SCAN+rVV10, optB88-vdW and RPBE are single points on those structures. optB88-vdW is close kin to rev-vdW-DF2, so their agreement shows little. RPBE has no dispersion, so it binds large fragments too weakly, to the slab and to each other. A star marks what is adsorbed. Energies are electronic, with no zero-point energy unless they say so. PET-MAD ran with D3 dispersion. The slab is Ni36Si72, with its lowest 54 atoms held, in a cell of 1.15 nm² by 27.5 Å, with a dipole correction. Its k-mesh is 2×2 shifted for structures and 3×3 shifted for energies, which are extrapolated from a Gaussian smearing of 0.2 eV. Each energy had a search for lower electronic states. rev-vdW-DF2's also tested for a magnet, and the other methods have spin only where it found one. In a bond or a structure the slab's atoms are marked (s) and the layer's (l), and z is from the slab's highest atom under the layer alone. Atoms count as bonded within 1.22 times the sum of their covalent radii plus 0.1 Å, and hollows of different stacking aren't told apart. Wavenumbers are with the slab held still, so by the reduced mass the stretch of a bond to one of its atoms is too low, by up to about half where that atom is much the lighter. The layer is held still too, so the stretch of a heavy atom's bond to one of its light atoms can be several times too low. The layer's copies are spectators, and whatever the equation names is added to them. Every structure has that same count, which stay whole on the slab but are arranged anew, and its energy is taken against the layer alone, as its own search arranged it, which needn't be the lowest way. What is added can squeeze the spectators into the rest of a small cell, which can cost more than on a wide face at this coverage. Only a metal atom that is added, bare or in a complex, may bond to spectators, and not if one of its ligands is their like. Any other bond to one counts as another species, and so as another step. Whether such a layer would form, or last at a process's temperature, isn't tested here. Each reactant and product is at its lowest found, in a cell of its own with the whole layer. But NiCp(NO)* was sought by landing the free molecule, so a lower form may lie behind a barrier. A path may pass through such a form, and the values still count from the given one.", "the_layer_alone_in_rev-vdW-DF2": {"copies_by_their_bonds": {"H to 1 Si": 9}}, "search": "The learned potential PET-MAD began 64 scans, tried tops in 64 further arrangements of the spectators, and refined the lowest. A further search put DFT's top on the clean face among the spectators. DFT tried only the lowest few paths, and a lower one may exist. Moves between sites, of the spectators too, are taken to be faster than the step.", "known_errors": ["Against 15 barriers of small molecules on Ru, Rh, Ir and NiAl, derived from measurements (three are those of functionals that match molecular beams, one of them RPBE), the mean absolute error was 0.41 eV (46% of the mean size) in rev-vdW-DF2, 0.50 (55%) in r²SCAN+rVV10, 0.35 (39%) in optB88-vdW and 0.16 (18%) in RPBE. On average rev-vdW-DF2 put the 7 from the gas 0.56 eV (77%) too low, the 5 splittings on the surface 0.29 eV (31%) too low and the 3 recombinations 0.28 eV (22%) too high. In rev-vdW-DF2, 29 differences between them of over 0.2 eV (0.87 on average) were 58% off, and 86% had the right sign. So rev-vdW-DF2 missed our pass mark (0.2 eV and 25%, with differences under 50% off and 85% right in sign). RPBE met it. Trends between faces are barely tested. No measured case had a halogen, a precursor or a large ligand, or was on Mo or a silicide.", "In all 26 whole reactions that were checked against tabulated enthalpies (of metal halides, carbonyls and RuO₄), all four methods put the way from the gaseous precursor to the film too far uphill, by a mean 1.6 to 1.9 eV a molecule (47% to 57% of the mean size). Their spread doesn't show this error, and how it's shared among the steps is unknown.", "That check is of clean faces. Among spectators only two values were checked, water's binding among O on Ru and CO's barrier to burning among O on Rh (with 0.44 of a layer, against the measured 0.5), and the mean absolute error was 0.18 eV (20% of the mean size) in rev-vdW-DF2, 0.33 (37%) in r²SCAN+rVV10, 0.18 (21%) in optB88-vdW and 0.27 (30%) in RPBE. These are too few for a pass.", "A lower arrangement may exist. A fragment that is no step's reactant has seldom had such a start.", "Of 161 random states and tops on covered faces, a search twice as long from another seed found one lower by over 0.1 eV for 29 (18%), by 1.12 eV at most, and only a higher one for 25. It found one for 1 of the 2 that had none.", "In 14 random cases with no spin in the narrower cells, VASP's r²SCAN+rVV10 gave the saddles' heights over their two ends within 0.008 eV of this program's on average (1.0% of their mean size), and 0.04 eV at worst."], "outcome": "On the lowest proposed path DFT couldn't converge this step's saddle, so the barrier is only an estimate, which may be too high or too low. The top is no stationary point: DFT relaxed it with its reacting coordinates held where PET-MAD's path was highest, and with springs on any other bond within the adsorbate that was about to part. Its distances from the slab were held too, as a first relaxation slid away from that point or was otherwise unsound. ", "top_above_the_reactants_eV": {"clean": {"rev-vdW-DF2": 0.23, "r²SCAN+rVV10": 0.38, "optB88-vdW": 0.29, "RPBE": 0.17}}, "top_above_the_free_molecule_eV": {"clean": {"r²SCAN+rVV10": -1.46, "optB88-vdW": -1.43, "RPBE": -0.02}}, "entrance": "PET-MAD pressed the molecule through the layer onto the slab and lifted it off in several ways, and DFT relaxed only the highest point of the lowest one or two, with the height of its centre held and springs that keep its bonds from stretching far, which can raise it. A point whose layer then moved by over 0.8 Å is passed over, so the easiest way in may be lower. It lay 3.2 Å from the slab, and at -0.32 eV against the free molecule in rev-vdW-DF2. So no clear barrier over the gas was seen, but the potential may hide one further in. The layer moved by up to 0.4 Å in that relaxation, so a point further in may lie higher.", "in_rev-vdW-DF2": {"apart": {"NiCp(NO)*": "Ni to 1 Si; N to 1 Ni and 1 Si; O to 1 Si"}, "at_the_top": {"bonds_to_the_slab_Å": {"Ni1–Si(s)": [2.12, 2.61, 2.79], "Ni1–Ni(s)": [2.56, 2.71], "N12–Si(s)": [1.76], "N12–Ni(s)": [2.0], "O13–Si(s)": [1.74]}, "own_bonds_Å": {"Ni1–C2": 2.21, "C2–C4": 1.43, "C4–C6": 1.4, "C6–C8": 1.41, "Ni1–C10": 2.07, "C2–C10": 1.47, "C8–C10": 1.42, "Ni1–N12": 1.9, "N12–O13": 1.47}, "bader_charge_e": -1.94, "bader_charges_e": {"Ni1": 0.17, "C2": -0.13, "C4": -0.06, "C6": -0.04, "C8": -0.04, "C10": -0.14, "N12": -0.98, "O13": -0.92}, "work_function_eV": {"the_layer_alone": 4.84, "with_it": 4.67}, "wavenumbers_cm-1": "43i 44 52 81 114 122 165 207 218 327 354 383 528 573 583 625 722 735 779 791 800 801 825 883 953 1000 1040 1044 1097 1237 1279 1294 1405 1424 3088 3104 3113 3127 3136", "to_the_nearest_spectators_Å": ["H5–H(l) 2.26", "O13–H(l) 2.43", "C6–H(l) 2.61"], "structure_Å": "Ni1 0.00 0.00 1.02; C2 -1.23 0.76 2.70; H3 -2.16 0.19 2.65; C4 -1.14 2.17 2.94; H5 -1.95 2.88 2.78; C6 0.14 2.46 3.42; H7 0.51 3.45 3.69; C8 0.89 1.27 3.51; H9 1.91 1.18 3.88; C10 0.07 0.19 3.08; H11 0.22 -0.85 3.37; N12 -0.64 -1.79 1.01; O13 -1.83 -2.41 1.59; Si(s) 0.67 -0.23 -1.49; Ni(s) -1.28 -1.26 -0.81; Ni(s) 0.62 1.95 -0.76; Si(s) 0.71 -2.56 0.18; Si(s) -1.48 1.10 -0.03; Si(s) -2.95 -2.50 0.26; H(l) -3.22 4.25 1.50; H(l) -3.39 -4.10 0.79; H(l) 0.65 4.21 1.54"}}, "notes": ["In RPBE the reactant lies above the free molecule at this structure, so barriers and rates from that state mean little there."], "run_times": ["a search for a fragment's layers with the learned potential PET-MAD (135 atoms): 2,853 s on 16 vCPUs (AMD EPYC).", "anneals by molecular dynamics, and relaxations with a learned potential, and not DFT (117 atoms): 87 s on one shared H100.", "relaxations with a learned potential, and not DFT (117 atoms): 1 s on one shared H100.", "rev-vdW-DF2 relaxation of a slab in our DFT code, 5 runs (117 atoms): 74 to 135 s each on 16 vCPUs (AMD EPYC, Intel Xeon).", "rev-vdW-DF2 single point on a slab in our DFT code, with a search for lower electronic states, 4 runs (117 to 130 atoms): 33 to 433 s each on 16 vCPUs (AMD EPYC, Intel Xeon).", "a search for a fragment's poses with the learned potential PET-MAD (121 atoms): 2,072 s on 16 vCPUs (Intel Xeon).", "a search for a step's saddles with the learned potential PET-MAD, 3 runs (121 to 130 atoms): 1,788 to 7,553 s each on 16 vCPUs (AMD EPYC, Intel Xeon).", "a search for a fragment's poses among spectators with the learned potential PET-MAD (130 atoms): 1,646 s on 16 vCPUs (Intel Xeon).", "rev-vdW-DF2 search for a saddle and its ends in our DFT code, with the learned potential PET-MAD choosing the steps (130 atoms): 2,236 s on 16 vCPUs (Intel Xeon).", "r²SCAN+rVV10 single point on a slab in our DFT code, with a search for lower electronic states, 2 runs (117 to 130 atoms): 208 to 357 s each on 16 vCPUs (Intel Xeon).", "optB88-vdW single point on a slab in our DFT code, with a search for lower electronic states, 2 runs (117 to 130 atoms): 84 to 199 s each on 16 vCPUs (Intel Xeon).", "RPBE single point on a slab in our DFT code, with a search for lower electronic states, 2 runs (117 to 130 atoms): 34 to 80 s each on 16 vCPUs (AMD EPYC, Intel Xeon).", "rev-vdW-DF2 relaxation of a held top in our DFT code, with the learned potential PET-MAD choosing the steps (130 atoms): 94 s on 16 vCPUs (Intel Xeon).", "rev-vdW-DF2 force constants of an adsorbate by finite differences in our DFT code, 3 runs (130 atoms): 823 to 942 s each on 16 vCPUs (Intel Xeon)."]}